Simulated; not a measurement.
{"formula": "TiZnAl", "space_group": "P-6m2", "property": "optical response and colour of a metal", "method": {"name": "r²SCAN", "program": "dft", "known_error": "In our tests on 21 metals, its reflectance near 633 nm missed the measured one by 4 percentage points in the median, but by 19 to 28 in copper, TiN and AuAl₂, and in an earlier test by 38 in VN."}, "notes": ["The spectrum is that of independent particles, without local fields or spin–orbit coupling. The free electrons' damping isn't calculated, but taken as 0.1 eV. The transitions between bands are smeared by 0.1 eV, and their lifetimes, which would smooth peaks and dips, are left out.", "A reflectance is a flat surface's at normal incidence, and the colour is that of its mirror reflection in daylight. They and ε are means over polarisations. The film is free-standing and has that mean ε, and the sunlight is AM1.5G. The sphere is far smaller than the wavelength, and a value for a range is a mean over photon energy. The dip is the lowest clear local minimum from 390 to 750 nm, and its place is only rough.", "The lowest plasmon is taken as the first energy at which ε₁ rises through zero with an ε₂ under 2, or under 5 if that zero is sharp. The strongest peak of energy loss can lie far higher. Over 8 eV ε₁ often grazes zero, so the plasmon can be many eV wide, and another zero could have counted. Its energy hasn't been tested against measurement."], "caution": "The crystal's structure or ground state is in some doubt; see the notes after the results.", "structure": {"cell": {"a": 4.249, "c": 2.942}, "sites": [["Ti", "1a", 0, 0, 0], ["Zn", "1d", "1/3", "2/3", 0.5], ["Al", "1f", "2/3", "1/3", 0.5]], "relaxed_in": "r²SCAN", "starting_structure": "a calculated one from the Alexandria database"}, "values": {"unscreened_plasma_energy_of_free_electrons_eV": 3.38, "least_unscreened_plasma_energy_over_polarisations_eV": 2.12, "polarisation_of_plasmon_and_onset": "along c", "lowest_plasmon_eV": 15.95, "interband_onset_eV": null, "reflectance_percent": {"450 nm": 41, "550 nm": 42, "633 nm": 47, "650 nm": 48}, "permittivity_at_633_nm": {"ε1": 2.6, "ε2": 15}, "dip_in_reflectance": {"wavelength_nm": 480, "reflectance_percent": 38}, "interband_ε2": {"0.5 eV": 34, "0.75 eV": 34, "1 eV": 31, "1.25 eV": 25, "1.5 eV": 21, "2 eV": 15, "3 eV": 13, "5 eV": 20}, "colour_CIELAB": {"L*": 71, "a*": 4, "b*": 3, "C*": 5}, "sunlight_absorbed_by_an_opaque_piece_percent": 49, "daylight_through_a_10_nm_film_percent": 33, "width_of_hyperbolic_range_eV": 0.0, "absorption_of_a_small_sphere_in_water_um2_per_um3": {"400 to 700 nm": 14, "700 to 1350 nm": 6.0}, "mean_interband_ε2_from_800_to_2500_nm": 29}, "ground_state": {"method": "r²SCAN", "program": "dft", "energy_above_hull_meV_per_atom": 28, "magnetic_order": "none"}, "notes_on_the_results": {"notes": ["The free electrons' plasma energy is 3.38 eV (2.1 across c and 5.0 along c). The plasmon is given for light polarised along c, where the crystal conducts best. That polarisation's ε₁ first rises through zero at 1.96 eV, but with an ε₂ of 11 that is too damped to count as a plasmon. The lowest zero that is sharp, or has little loss, is the plasmon at 15.95 eV.", "Up to 8 eV, the mean ε₂ of the transitions between bands has a local peak of 21 at 4.9 eV. For light polarised along c, the ε₂ of the transitions between bands is already over 1 at 0.3 eV, the lowest energy that is looked at, so no onset is given. A clear window, in which it stays under 1 just above the plasmon, is looked for only where the plasmon lies under 5 eV.", "At 633 nm, depending on the polarisation, it reflects 48% across c and 44% along c, a contrast of 4 points.", "Between 0.5 and 5 eV, a small sphere of it in water absorbs with its most prominent peak at 3.38 eV, where its cross-section for each volume is 20 μm² per μm³ and ε is 3.0 + 8.7i for the polarisation that absorbs most. By 5 eV that cross-section has risen further, to 28. The sphere's plasmon needs ε₁ near −3.5 and a small ε₂.", "From 0.3 eV, the lowest energy that is looked at, to 1.95 eV, ε₁ is negative for one polarisation and positive for another, and that is the widest of several such stretches. But to count as hyperbolic it has to be larger in size than ε₂ in both, and no such range is 0.05 eV wide. Within that stretch it comes nearest at 0.54 eV, where ε is 21 + 45i across c and −52 + 32i along c.", "The remaining notes are on the crystal's structure and ground state.", "Another structure of this formula, one built by analogy with a form of HfZnAl, in space group Imma, lies 9 meV per atom below the crystal."]}, "run_times": {"this_property": ["r²SCAN single point with independent-particle optics (3 atoms, 1,500 k-points, 35 bands, k·p interpolation between the k-points): 28 s on 4 vCPUs (Intel Xeon)."]}}